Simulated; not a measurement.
{"formula": "Al2SeS2", "space_group": "I4_1md", "property": "refractive index and optical absorption", "method": {"name": "r²SCAN+rVV10 by independent particles, moved to HSE06's gap, without excitons, local fields, phonons or spin–orbit coupling", "program": "dft", "known_error": "In our tests on 54 crystals with direct gaps over 1.2 eV, it missed the refractive index measured below the gap by 3% on average, while Abbe numbers were about a quarter too high, and absorption near the edge was often only half the measured."}, "notes": ["The onsets share the error of HSE06's gap. In our tests on 150 semiconductors to which it gave 1 to 4 eV, HSE06 missed the measured gap by 0.3 eV on average, and was up to about 1 eV too narrow in ionic ones.", "The remaining notes are on the crystal's structure and ground state.", "The gap in r²SCAN+rVV10 is typically 20 to 30% too narrow, by our tests."], "structure": {"cell": {"a": 6.825, "c": 10.322}, "sites": [["Al", "8b", 0, 0.2252, 0], ["Se", "4a", 0, 0, 0.6149], ["S", "8b", 0, 0.253, 0.219]], "relaxed_in": "r²SCAN+rVV10", "starting_structure": "a calculated one, made by putting other elements into a structure from the Materials Project or the Crystallography Open Database and relaxing it with the learned potential PET-OMat"}, "values": {"refractive_index_at_long_wavelengths": 2.16, "electronic_permittivity": 4.67, "refractive_index_at_589_nm": 2.24, "birefringence_at_long_wavelengths": 0.008, "birefringence_at_589_nm": 0.007, "abbe_number": 21, "onset_of_direct_absorption_at_1_per_μm_eV": 4.08, "onset_above_band_gap_eV": 0.27, "onset_of_direct_absorption_at_10_per_μm_eV": 4.61, "direct_absorption_at_589_nm_per_μm": 0, "efficiency_of_an_ideal_solar_cell_0.5_μm_thick_by_direct_absorption_percent": 0.0}, "ground_state": {"method": "r²SCAN+rVV10", "program": "dft", "energy_above_hull_meV_per_atom": 20, "magnetic_order": "none"}, "notes_on_the_results": {"notes": ["Every transition is moved up by 0.52 eV, which makes the least direct gap 3.93 eV, as in HSE06. The band gap in HSE06 is 3.81 eV, and without phonons nothing is absorbed between the two.", "The transition across r²SCAN+rVV10's least direct gap, at Γ, is allowed: its Kane energy 2|p|²/m is 1.66 eV, as a mean over polarisations (2.5 across c and 0.00 along c). That is summed over the 2 transitions within about 0.03 eV of the lowest.", "Some polarisation reaches 1 per μm at 4.00 eV, and at 4.35 eV all of them do, a spread of 0.36 eV. By axis, it is first reached at 4.00 eV across c and 4.35 eV along c.", "Up to 11 eV, the mean ε₂, smoothed, has a peak of 12 at 6.6 eV."]}, "run_times": {"this_property": ["HSE06 single point with band energies (10 atoms, 3×3×3 k-mesh, bands at 5 k-points): 17 s on 16 vCPUs (AMD EPYC).", "r²SCAN+rVV10 single point with independent-particle optics, 2 runs (10 atoms, 75 k-points): 25 s (1 k-point for the optics, 21 empty bands) and 1.7 min (45 empty bands) on 4 vCPUs (AMD EPYC).", "Together these used 13 vCPU-minutes."]}}